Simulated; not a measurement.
{"formula": "NaPd4P2", "space_group": "Cmmm", "property": "plasma frequency and Fermi velocity", "method": {"name": "r²SCAN", "program": "Our DFT code and BoltzTraP2 26.3.1", "known_error": "In our tests on 28 metals, its plasma frequencies missed the measured ones by 13% in the median and were mostly too high, most of all in the magnets Fe and FeSn, at 1.7 and 2.6 times the measured."}, "notes": ["BoltzTraP2 interpolated the bands from 840 irreducible k-points. The sums over the Fermi surface are at 300 K, without spin–orbit coupling. The plasma frequency is Drude's, unscreened. All electrons are taken to have one mean free path λ, which isn't calculated. Correlations that make electrons heavier are left out."], "values": {"plasma_frequency_eV": 4.16, "rms_fermi_velocity_1e5_m_per_s": 5.52, "resistivity_times_mean_free_path_1e-16_ohm_m2": 16.9, "lowest_plasma_frequency_eV": 3.69, "highest_plasma_frequency_eV": 4.66, "resistivity_times_mean_free_path_along_best_axis_1e-16_ohm_m2": 13.9, "resistivity_times_mean_free_path_along_worst_axis_1e-16_ohm_m2": 21.4}, "structure": {"cell": {"a": 4.133, "b": 12.882, "c": 4.125}, "sites": [["Na", "2a", 0, 0, 0], ["Pd", "4i", 0, 0.33, 0], ["Pd", "4j", 0, 0.1737, 0.5], ["P", "4j", 0, 0.4135, 0.5]], "relaxed_in": "r²SCAN", "starting_structure": "a calculated one from the Open Quantum Materials Database"}, "ground_state": {"method": "r²SCAN", "program": "our DFT code", "energy_above_hull_meV_per_atom": 0, "magnetic_order": "none"}, "notes_on_the_results": {"notes": ["The plasma frequency is 4.66 eV along a, 4.06 along c and 3.69 along b, with a root mean square of 4.16. On their own k-mesh, these sums have 0.34 states per eV and atom at the Fermi level.", "The resistivity times λ is 13.9 × 10⁻¹⁶ Ω m² along a, 16.8 along c and 21.4 along b, with a harmonic mean of 16.9.", "The remaining notes are on the crystal's structure and ground state.", "An estimate puts this formula's other structure higher. It rests on a stored DFT result in ABINIT's r²SCAN, shifted by a fit to the scale of our DFT code's r²SCAN. Only the shift depends on a structure that a learned potential relaxed."]}, "run_times": {"this_property": ["Our DFT code, r²SCAN single point with band energies (7 atoms, 400 k-points, bands at 132 k-points): 15 s on 4 vCPUs (Intel Xeon).", "Our DFT code, r²SCAN single point with band energies, 4 runs (7 atoms, 400 k-points): from 12 s (bands at 318 k-points) to 13 s (bands at 320 k-points) on 16 vCPUs (Intel Xeon), summing to 49 s.", "BoltzTraP2, band interpolation and Boltzmann transport, 3 runs (7 atoms): from 4 s (4 bands, 132 irreducible k-points) to 8 s (5 bands, 840 irreducible k-points) on 4 vCPUs (AMD EPYC), summing to 17 s.", "Together these used 15 vCPU-minutes."]}}